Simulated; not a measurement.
{"material": "amorphous SiO₂/largely crystalline HfO₂ with an oxide layer of 75% Sc and 25% C", "family": "dipole layers between amorphous silica and largely crystalline hafnia", "design": {"dopant": "Sc", "codopant": "C", "share": 25}, "added_cations_1e14_per_cm2": {"C": 1.81, "Sc": 5.44}, "method": "Learned potentials made this structure. NEP89 quenched the two films, and PET-MAD relaxed them, and then, with every mass set to 25 u, melted the middle of the stack at 5000 K, held it at 3200 K for 4.5 ps, cooled it to 1400 K in 9 ps and then to 100 K, and relaxed it. r²SCAN at 500 eV (PAW, Γ point, dipole correction) then relaxed it for up to 12 steps, towards 0.12 eV/Å. Atoms tagged 0 stayed where the potentials put them, and those tagged 2 moved as one body. The undoped stacks' and crystalline oxides' values were calculated beforehand in the DFT code, with the same PAW files. A threshold shift is the vacuum step of a blank, which is the same stack with a layer of HfO₂, less this stack's. In trials with C alone, no chain of bonds joined the silica to the hafnia in 12 of 16 cells. The shift of such a cell is that of two separate faces with the oxide between them, and not of a bonded gate stack. About half of the carbon was free CO₂.", "check_against_measurements": "This method missed its check: for six elements, differences between mean shifts were 0.32 V off, where 0.25 was allowed and predicting no change gives 0.44. That supports a large change's direction, and not its size. The other quantities are unchecked. No measured shift was compared for C. Measured with Sc alone, in other stacks: −0.05 V for a whole film of its oxide, with fixed charge taken out (Adachi et al., ECS Transactions 11(4), 157, 2007).", "limits": "There is no silicon channel, gate metal or fixed charge, and the layer was put at the interface by hand. The potentials have no explicit long-range electrostatics. PET-MAD's energies favour large dipoles more than r²SCAN's do, so it probably exaggerates differences between layers. The slab's free faces can set its gap. The melt's height is fixed by an assumed volume for each oxide, which the added thickness mostly repeats.", "note": "This is one small glass. Its step scatters from glass to glass by 0.6 to 1.2 V, depending on the layer, so only the mean of many is a prediction. A state's shares are as the DFT code divides it among the atoms, and another division would give other shares.", "zero_of_the_shifts": "The blank only adds HfO₂ to HfO₂, which should shift nothing, yet its vacuum step lies 0.26 ± 0.05 V from that of the stack with no layer, for an unknown cause. So the zero of these shifts is unsure by about that much, and those from the blank were mostly more negative than the measured ones. This layer's mean shift is negative from the blank and positive from the stack with no layer, so the calculation doesn't show which way it moves a threshold.", "threshold_shift_of_all_cells_V": {"mean": -0.112, "standard_error": 0.085, "cells": 128, "mean_from_the_stack_with_no_layer": 0.152}, "r2SCAN": {"vacuum_step_hafnia_less_silica_eV": -1.166, "slab_gap_eV": 4.523, "highest_filled_state_shares": {"O": 0.94, "Si": 0.0, "Hf": 0.04, "Sc": 0.03, "C": 0.0}, "lowest_empty_state_shares": {"O": 0.39, "Si": 0.0, "Hf": 0.61, "Sc": 0.0, "C": 0.0}, "threshold_shift_V": 0.25, "largest_force_left_eV_per_angstrom": 0.112, "dopants": {"C": {"effective_coordination_number": 2.47, "oxygen_bond_angstrom": 1.217, "share_of_its_oxygens_on_Si": 0.2, "share_of_its_oxygens_on_Hf": 0.0}, "Sc": {"effective_coordination_number": 5.09, "oxygen_bond_angstrom": 2.081, "share_of_its_oxygens_on_Si": 0.15, "share_of_its_oxygens_on_Hf": 0.74}}, "Si_O_Si_bridges": 44, "oxygens_on_one_Si": 8, "O_O_bonds": 0}, "structure_from_the_learned_potentials": {"cell_angstrom": [10.5, 10.5, 30.0], "elements": "O O O O O O O O O O Si O O Si O Si O Si Si Si O O Si O Si Si O O O O O O O O O Si Si Si Si O O O O Si Si Si Si O O O O O O Si O Si Si Si O Si Si O O O Si O O O O O O O O O Hf O O Hf O O O O Hf Hf O Hf Hf O O O O O O O Hf Hf Hf O O O Hf O O O O Hf O O O O O Hf Hf O O O O Hf O O O Hf Hf O O Hf Hf O O O Hf O Hf O O Hf Hf O Hf O Hf O O O O O O Sc O Sc O O Sc Sc O O O C O O Sc O O Sc C", "tags": "111111010110011001101100110001111110100000001100101011010100010101000000212212122222111121121111122112211112221212222211212122112222211111212211111111111111111111111", "positions_angstrom": [[1.744, 5.073, 12.008], [3.261, 6.506, 13.671], [9.443, 10.468, 11.394], [1.376, 0.411, 10.403], [9.761, 4.804, 11.49], [0.248, 3.714, 13.785], [4.453, 9.65, 7.247], [10.429, 0.91, 13.714], [8.537, 1.467, 6.798], [8.512, 7.004, 11.545], [3.253, 5.45, 12.441], [7.376, 3.233, 5.485], [0.946, 4.693, 7.487], [3.599, 2.457, 13.034], [5.897, 0.048, 11.042], [6.876, 3.673, 9.408], [5.668, 2.308, 7.01], [5.666, 9.2, 11.917], [1.745, 1.968, 10.681], [7.638, 4.477, 6.526], [7.45, 4.801, 10.413], [6.959, 2.132, 9.916], [7.037, 1.801, 6.27], [3.736, 7.984, 9.306], [0.653, 2.215, 14.35], [10.37, 10.322, 10.058], [4.227, 7.091, 6.899], [0.634, 2.072, 7.078], [2.06, 8.692, 7.38], [6.913, 8.804, 12.866], [3.883, 4.054, 13.061], [4.046, 5.946, 11.098], [7.857, 0.658, 13.768], [0.641, 2.6, 11.66], [8.036, 6.988, 14.378], [10.15, 5.696, 7.511], [8.224, 7.819, 13.006], [1.544, 3.213, 7.816], [5.978, 0.838, 9.657], [6.539, 0.26, 5.893], [0.088, 8.867, 9.212], [5.784, 6.479, 8.876], [7.687, 3.846, 8.024], [4.573, 2.698, 8.136], [2.59, 7.367, 14.905], [4.778, 6.994, 10.064], [0.469, 8.68, 7.63], [9.09, 5.178, 6.385], [5.697, 7.925, 10.95], [5.279, 3.87, 9.051], [1.304, 6.385, 15.367], [10.352, 9.984, 6.855], [3.177, 2.059, 11.492], [9.211, 0.038, 13.059], [9.738, 0.863, 8.985], [0.466, 4.102, 12.227], [5.798, 6.813, 7.268], [8.816, 5.699, 10.554], [4.536, 1.378, 9.092], [9.944, 0.983, 7.385], [3.575, 8.362, 7.717], [10.399, 5.545, 16.842], [6.461, 5.6, 6.439], [2.29, 1.91, 13.943], [6.073, 9.755, 7.11], [4.78, 1.605, 13.755], [9.519, 5.755, 9.004], [6.605, 8.215, 6.958], [3.15, 3.108, 7.475], [6.627, 10.364, 8.526], [1.504, 2.949, 9.404], [10.481, 7.232, 7.113], [4.742, 1.275, 22.698], [8.287, 2.394, 18.774], [1.24, 7.996, 24.087], [1.237, 9.25, 22.504], [6.643, 4.655, 13.452], [6.489, 5.412, 22.987], [9.943, 2.59, 20.733], [1.242, 6.525, 22.699], [6.488, 4.037, 24.457], [8.236, 9.252, 22.504], [9.989, 5.414, 22.987], [4.742, 2.745, 24.089], [6.351, 7.024, 17.072], [1.101, 3.723, 20.462], [2.739, 1.297, 18.944], [9.993, 5.14, 20.871], [8.239, 6.528, 22.697], [10.006, 7.868, 20.5], [4.525, 10.079, 15.576], [1.243, 3.999, 22.507], [1.754, 7.531, 19.202], [6.441, 10.427, 20.748], [5.075, 8.614, 16.958], [3.05, 6.022, 18.817], [1.16, 9.078, 20.332], [2.991, 1.597, 24.515], [2.989, 4.038, 24.465], [3.089, 10.095, 20.658], [8.244, 3.736, 20.381], [9.985, 1.598, 24.514], [2.992, 6.849, 24.515], [6.444, 5.127, 20.864], [5.628, 4.522, 15.528], [6.626, 6.37, 19.06], [6.58, 7.845, 20.499], [6.489, 9.289, 24.462], [8.24, 1.28, 22.688], [4.74, 6.527, 22.696], [2.087, 8.804, 14.454], [9.987, 0.162, 22.988], [4.821, 3.674, 20.439], [6.488, 6.846, 24.514], [9.99, 6.848, 24.513], [4.746, 9.251, 22.502], [4.737, 4.0, 22.506], [2.989, 0.163, 22.987], [4.754, 2.179, 18.931], [1.162, 4.989, 18.905], [1.239, 1.275, 22.704], [4.934, 9.104, 20.327], [4.741, 7.996, 24.087], [9.966, 10.361, 20.854], [2.99, 9.289, 24.456], [8.24, 2.746, 24.083], [6.272, 0.609, 15.085], [6.544, 2.565, 20.568], [8.24, 4.004, 22.501], [6.494, 1.595, 24.512], [8.239, 7.997, 24.088], [9.988, 4.04, 24.458], [6.492, 0.16, 22.986], [3.136, 5.2, 20.704], [0.496, 2.38, 15.915], [8.318, 8.975, 20.275], [6.659, 1.21, 18.919], [9.377, 8.938, 13.372], [1.24, 2.748, 24.091], [6.89, 9.409, 16.079], [2.99, 5.41, 22.992], [9.985, 9.29, 24.459], [4.54, 7.531, 18.952], [3.06, 4.763, 17.188], [10.186, 7.674, 16.272], [1.177, 10.433, 18.864], [8.337, 7.622, 18.605], [1.345, 3.676, 17.144], [1.016, 2.447, 18.771], [9.888, 1.164, 19.25], [2.884, 2.595, 20.522], [5.116, 10.029, 18.494], [4.583, 3.313, 17.199], [9.988, 6.331, 19.153], [6.211, 1.774, 16.693], [5.061, 4.813, 18.731], [8.232, 5.133, 18.932], [6.137, 4.594, 14.476], [2.978, 2.152, 17.148], [8.248, 10.366, 18.831], [8.063, 7.773, 16.231], [3.572, 7.494, 16.198], [4.332, 9.414, 12.758], [3.25, 10.292, 14.08], [0.266, 6.56, 16.171]]}, "structure_after_r2SCAN": {"cell_angstrom": [10.5, 10.5, 30.0], "elements": "O O O O O O O O O O Si O O Si O Si O Si Si Si O O Si O Si Si O O O O O O O O O Si Si Si Si O O O O Si Si Si Si O O O O O O Si O Si Si Si O Si Si O O O Si O O O O O O O O O Hf O O Hf O O O O Hf Hf O Hf Hf O O O O O O O Hf Hf Hf O O O Hf O O O O Hf O O O O O Hf Hf O O O O Hf O O O Hf Hf O O Hf Hf O O O Hf O Hf O O Hf Hf O Hf O Hf O O O O O O Sc O Sc O O Sc Sc O O O C O O Sc O O Sc C", "tags": "111111010110011001101100110001111110100000001100101011010100010101000000212212122222111121121111122112211112221212222211212122112222211111212211111111111111111111111", "positions_angstrom": [[1.857, 4.878, 12.135], [3.634, 6.443, 13.422], [9.515, 10.311, 11.304], [1.432, 0.388, 10.314], [9.866, 4.873, 11.509], [0.211, 3.488, 13.758], [4.453, 9.65, 7.247], [10.743, 0.6, 13.517], [8.537, 1.467, 6.798], [8.475, 7.05, 11.358], [3.414, 5.281, 12.323], [7.376, 3.233, 5.485], [0.946, 4.693, 7.487], [3.759, 2.348, 12.909], [5.914, -0.024, 10.995], [6.876, 3.673, 9.408], [5.668, 2.308, 7.01], [5.58, 9.148, 11.862], [1.782, 1.935, 10.636], [7.638, 4.477, 6.526], [7.501, 4.756, 10.421], [6.949, 2.131, 9.926], [7.037, 1.801, 6.27], [3.736, 7.984, 9.306], [0.763, 1.987, 14.192], [10.431, 10.306, 9.993], [4.227, 7.091, 6.899], [0.634, 2.072, 7.078], [2.06, 8.692, 7.38], [6.856, 8.835, 12.855], [4.152, 3.926, 12.897], [3.996, 5.767, 10.882], [8.132, 0.656, 13.538], [0.644, 2.529, 11.608], [8.03, 6.737, 14.054], [10.15, 5.696, 7.511], [8.165, 7.754, 12.838], [1.544, 3.213, 7.816], [5.978, 0.838, 9.657], [6.539, 0.26, 5.893], [0.088, 8.867, 9.212], [5.784, 6.479, 8.876], [7.687, 3.846, 8.024], [4.573, 2.698, 8.136], [2.907, 7.106, 14.726], [4.741, 6.935, 10.032], [0.469, 8.68, 7.63], [9.09, 5.178, 6.385], [5.626, 7.781, 11.037], [5.279, 3.87, 9.051], [1.721, 5.957, 14.969], [10.352, 9.984, 6.855], [3.227, 2.016, 11.391], [9.403, -0.119, 12.928], [9.738, 0.863, 8.985], [0.49, 4.016, 12.238], [5.798, 6.813, 7.268], [8.852, 5.673, 10.533], [4.536, 1.378, 9.092], [9.944, 0.983, 7.385], [3.575, 8.362, 7.717], [10.754, 5.042, 16.32], [6.461, 5.6, 6.439], [2.425, 1.909, 13.826], [6.073, 9.755, 7.11], [4.914, 1.465, 13.626], [9.519, 5.755, 9.004], [6.605, 8.215, 6.958], [3.15, 3.108, 7.475], [6.627, 10.364, 8.526], [1.504, 2.949, 9.404], [10.481, 7.232, 7.113], [5.336, 0.916, 22.076], [8.866, 2.071, 18.145], [1.834, 7.637, 23.465], [1.831, 8.891, 21.882], [7.501, 3.906, 13.097], [7.082, 5.052, 22.365], [10.543, 2.248, 20.078], [1.836, 6.165, 22.078], [7.082, 3.678, 23.835], [8.83, 8.893, 21.882], [10.583, 5.054, 22.365], [5.335, 2.385, 23.467], [6.762, 6.735, 16.616], [1.738, 3.376, 19.85], [3.394, 0.888, 18.386], [10.607, 4.792, 20.251], [8.833, 6.168, 22.075], [10.544, 7.538, 19.9], [4.82, 9.692, 15.244], [1.836, 3.64, 21.885], [2.224, 7.138, 18.595], [7.041, 10.09, 20.14], [5.465, 8.293, 16.576], [3.595, 5.704, 18.086], [1.718, 8.729, 19.707], [3.585, 1.238, 23.893], [3.583, 3.679, 23.844], [3.634, 9.756, 20.108], [8.847, 3.38, 19.764], [10.578, 1.239, 23.892], [3.585, 6.489, 23.893], [6.998, 4.788, 20.263], [6.372, 4.156, 15.106], [7.171, 6.017, 18.53], [7.154, 7.528, 19.915], [7.083, 8.929, 23.84], [8.834, 0.921, 22.067], [5.333, 6.168, 22.074], [2.322, 8.559, 14.491], [10.581, -0.197, 22.366], [5.361, 3.369, 19.82], [7.082, 6.487, 23.892], [10.583, 6.489, 23.891], [5.339, 8.892, 21.88], [5.33, 3.64, 21.884], [3.583, -0.197, 22.365], [5.308, 1.905, 18.339], [1.75, 4.625, 18.253], [1.832, 0.916, 22.082], [5.497, 8.774, 19.798], [5.335, 7.637, 23.465], [10.556, 10.031, 20.2], [3.584, 8.93, 23.834], [8.833, 2.387, 23.461], [6.538, 0.267, 14.694], [7.122, 2.248, 19.944], [8.833, 3.645, 21.879], [7.088, 1.236, 23.89], [8.832, 7.638, 23.466], [10.582, 3.681, 23.836], [7.086, -0.2, 22.364], [3.681, 4.84, 20.058], [0.649, 1.943, 15.766], [8.881, 8.67, 19.659], [7.232, 0.917, 18.331], [9.362, 8.793, 13.31], [1.833, 2.389, 23.469], [7.24, 9.168, 15.746], [3.584, 5.051, 22.37], [10.578, 8.93, 23.838], [5.018, 7.232, 18.504], [3.6, 4.338, 16.521], [10.513, 7.175, 15.728], [1.797, 10.05, 18.219], [8.866, 7.302, 18.008], [1.879, 3.285, 16.622], [1.697, 2.071, 18.24], [10.496, 0.841, 18.555], [3.502, 2.213, 19.977], [5.484, 9.78, 18.007], [5.1, 2.95, 16.585], [10.57, 5.998, 18.575], [6.684, 1.449, 16.232], [5.58, 4.535, 18.111], [8.788, 4.823, 18.372], [6.948, 4.045, 14.092], [3.532, 1.687, 16.526], [8.809, 10.044, 18.195], [8.451, 7.553, 15.872], [3.863, 7.076, 16.059], [4.199, 9.434, 12.585], [3.298, 10.19, 14.118], [0.611, 6.069, 15.684]]}, "run_times": ["melt and quench of 2 cells with the learned potential PET-MAD, 64 runs (165 atoms): 2,082 to 5,912 s each on 4 vCPUs (AMD EPYC, Intel Xeon).", "r²SCAN relaxation, 128 runs (165 atoms): 123 to 1,053 s each on 16 vCPUs (AMD EPYC, Intel Xeon).", "HSE06 single point, 4 runs (165 atoms): 531 to 640 s each on 16 vCPUs (AMD EPYC, Intel Xeon)."]}